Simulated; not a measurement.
{"formula": "Fe8Co2Ga", "space_group": "C2/m", "property": "plasma frequency and Fermi velocity", "method": {"name": "r²SCAN", "program": "The DFT code and BoltzTraP2 26.3.1", "known_error": "In our tests on 28 metals, its plasma frequencies missed the measured ones by 13% in the median and were mostly too high, most of all in the magnets Fe and FeSn, at 1.7 and 2.6 times the measured."}, "notes": ["The sums over the Fermi surface are at 300 K, without spin–orbit coupling. The plasma frequency is Drude's, unscreened. All electrons are taken to have one mean free path λ, which isn't calculated. Correlations that make electrons heavier are left out.", "These are the figures of the magnetic order that is given, and can change much with that order.", "The remaining notes are on the crystal's structure and ground state.", "r²SCAN puts the magnetic metals Cr, Fe and Co too low in energy beside many of their compounds, so one that has been made can seem unstable, most of all where that element is among its competing phases.", "r²SCAN can give a metal moments that are too large, or that the real one lacks, and can choose the wrong order."], "caution": "Some of these results are doubtful; see the notes after them.", "values": {"plasma_frequency_eV": 5.14, "rms_fermi_velocity_1e5_m_per_s": 5.23, "resistivity_times_mean_free_path_1e-16_ohm_m2": 12.8, "lowest_plasma_frequency_eV": 5.09, "highest_plasma_frequency_eV": 5.24, "resistivity_times_mean_free_path_along_best_axis_1e-16_ohm_m2": 11.8, "resistivity_times_mean_free_path_along_worst_axis_1e-16_ohm_m2": 13.8, "spin_polarisation_of_current_percent": 82}, "structure": {"cell": {"a": 14.62, "b": 2.889, "c": 6.374, "beta": 105.85}, "sites": [["Fe", "4i", 0.0921, 0, 0.4491], ["Fe", "4i", 0.1817, 0, 0.9019], ["Fe", "4i", 0.3582, 0, 0.817], ["Fe", "4i", 0.4541, 0, 0.2804], ["Co", "4i", 0.2729, 0, 0.3661], ["Ga", "2a", 0, 0, 0]], "relaxed_in": "r²SCAN", "starting_structure": "a calculated one from the Alexandria database"}, "ground_state": {"method": "r²SCAN", "program": "dft", "energy_above_hull_meV_per_atom": 45, "magnetic_order": "ferromagnetic"}, "notes_on_the_results": {"notes": ["The plasma frequency is 5.24 eV normal to the bc plane, 5.10 along c and 5.09 along b, with a root mean square of 5.14.", "The resistivity times λ is 11.8 × 10⁻¹⁶ Ω m² along b, 12.9 at 15° from the normal to the bc plane and 13.8 at 15° from c, with a harmonic mean of 12.8.", "The mean plasma frequency is 4.90 eV for the majority spin and 1.56 eV for the minority spin, which add in squares. In these sums the two spins have 0.15 and 0.28 states per eV and atom, with root-mean-square velocities of 8.47 and 1.96 × 10⁵ m/s. With one relaxation time, the current's spin polarisation is 82%, in favour of the majority spin.", "A check of the slopes at some points suggests that the interpolation makes the plasma frequency about 3% too low."]}, "run_times": {"this_property": ["r²SCAN single point with band energies, 49 runs (11 atoms, 756 k-points, spin-polarised): from 36 s (bands at 228 k-points) to 68 s (bands at 363 k-points) on 16 vCPUs (AMD EPYC), summing to 41 min.", "BoltzTraP2, band interpolation and Boltzmann transport, 3 runs (11 atoms): from 35 s (15 bands, 176 irreducible k-points) to 52 s (17 bands, 1,332 irreducible k-points) on 4 vCPUs (AMD EPYC), summing to 2.0 min.", "BoltzTraP2, band interpolation and Boltzmann transport, 2 runs (11 atoms, 17 bands): 63 s (3,634 irreducible k-points) and 4.1 min (9,976 irreducible k-points) on 32 vCPUs (AMD EPYC).", "Together these used 14 vCPU-hours."]}}